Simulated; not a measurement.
{"formula": "La2RhPd", "space_group": "C2/m", "property": "relaxed structure and formation energy", "method": {"name": "r²SCAN", "program": "dft", "known_error": "On alloys and other crystals with few anions or none in our tests, it missed measured formation enthalpies by 0.05 eV per atom and volumes by 1.5% on average. Its competing phases and elements may have used any of our builds. Put on one zero, their energies agreed within 0.13 meV per atom in nine of ten, but about one magnetic run in fifty ended in another state."}, "notes": ["A learned potential took the relaxation's first steps, and DFT finished it. No distortion of lower symmetry was looked for, except any that an order of spins or orbitals brings, so the crystal may be unstable against one.", "The hull is built from a list of measured and predicted phases of these elements, in the same method. Most of those were relaxed by a learned potential and then loosely by DFT, which in a few left the potential's cell as it was.", "In our tests the cohesive energies of 22 transition metals missed by 0.4 eV per atom on average, and a compound carries its elements' errors in proportion.", "The states at the Fermi level are averaged over about 0.1 eV.", "A label such as La1 counts that element's sites, in the structure's order.", "The formation energy is relative to double hcp La, fcc Rh and fcc Pd (ferromagnetic in r²SCAN, unlike the real metal; the moments lower that metal by about 10 meV per Pd atom)."], "structure": {"cell": {"a": 14.326, "b": 3.984, "c": 8.695, "beta": 127.18}, "sites": [["La", "4i", 0.1361, 0, 0.2484], ["La", "4i", 0.1349, 0, 0.7727], ["Rh", "4i", 0.4063, 0, 0.0282], ["Pd", "4i", 0.4135, 0, 0.5401]], "relaxed_in": "r²SCAN", "before_relaxation": {"source": "a guess, made by putting other elements into another crystal's structure, and relaxing or resizing it with learned potentials", "space_group": "C2/m", "cell": {"a": 14.206, "b": 3.884, "c": 8.945, "beta": 128.83}, "sites": [["La", "4i", 0.1339, 0, 0.2468], ["La", "4i", 0.1358, 0, 0.7725], ["Rh", "4i", 0.4066, 0, 0.0317], ["Pd", "4i", 0.4125, 0, 0.5382]]}}, "values": {"formation_energy_eV_per_atom": -0.836, "energy_above_hull_meV_per_atom": 0, "cohesive_energy_eV_per_atom": 5.19, "band_gap_eV": 0.0, "states_at_fermi_level_per_eV_per_atom": 0.61, "unenhanced_sommerfeld_coefficient_mJ_per_K2_per_mol_of_atoms": 1.44, "density_g_per_cm3": 8.18, "volume_Å3_per_atom": 24.71, "magnetic_order": "none", "dimensions_of_bonding": 3, "is_polar": false, "nearest_neighbours_Å": {"La–Rh": 2.89, "Pd–Pd": 2.95}, "neighbours": {"La1": "4 Rh (2 at 2.89 and 2 at 3.29 Å), 3 Pd (2 at 3.07 and 1 at 3.17 Å) and 9 La at 3.68 to 4.13 Å", "La2": "3 Rh (2 at 2.92 and 1 at 3.10 Å), 4 Pd (2 at 3.09 and 2 at 3.22 Å) and 8 La at 3.77 to 3.98 Å", "Rh": "7 La at 2.89 to 3.29 Å, 1 Rh at 3.01 Å and 1 Pd at 3.01 Å", "Pd": "1 Pd at 2.95 Å, 1 Rh at 3.01 Å and 7 La at 3.07 to 3.22 Å"}, "lowest_mixture_of_other_formulas": [{"formula": "La4RhPd3", "space_group": "Pmm2", "share_of_atoms": 0.667, "formation_energy_eV_per_atom": -0.836, "structure_is_from": "Alexandria"}, {"formula": "LaRh", "space_group": "P6_3/mmc", "share_of_atoms": 0.333, "formation_energy_eV_per_atom": -0.812, "structure_is_from": "Alexandria"}], "energy_above_that_mixture_meV_per_atom": -8}, "notes_on_the_results": {"notes": ["Another structure of this formula, one from OQMD in space group P2_1/m, lies 7 meV per atom above the crystal.", "The relaxed crystal is itself among the listed phases, one built by analogy with a form of Hf₂RhPd.", "No lower state came from starting with parallel or opposed spins."]}, "run_times": {"relaxation_and_ground_state": ["The learned potential PET-MAD, first guess at the structure, which DFT may not use (8 atoms): 10 s on 4 vCPUs (AMD EPYC).", "r²SCAN single point, 9 runs (8 atoms): from 11 s (160 k-points, light settings) to 37 s (160 k-points, spin-polarised, light settings) on 4 vCPUs (AMD EPYC), summing to 3.3 min.", "r²SCAN single point, 3 runs: from 14 s (8 atoms, 432 k-points) to 30 s (16 atoms, 96 k-points, spin-polarised, light settings) on 16 vCPUs (AMD EPYC), summing to 72 s.", "r²SCAN relaxation, 2 runs (8 atoms): 19 s (192 k-points, 7 steps) and 19 s (432 k-points, 4 steps) on 16 vCPUs (AMD EPYC).", "r²SCAN single point with band energies (8 atoms, 240 k-points, bands at 315 k-points): 15 s on 16 vCPUs (AMD EPYC).", "Together these used 47 vCPU-minutes."]}}